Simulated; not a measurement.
{"formula": "Zr3NiIr2Ga3", "space_group": "P-62m", "property": "electric field gradients and quadrupole couplings", "method": {"name": "r²SCAN", "program": "our DFT code", "known_error": "These runs use's own PAW data, which differ from the ground state's."}, "notes": ["The gradients are for atoms at rest. Vzz is the tensor's principal value of largest size. A coupling is the size of eQVzz/h, for the isotope's tabulated quadrupole moment Q (Stone, IAEA, INDC(NDS)-0833, 2021).", "Spin–orbit coupling is left out, which can move the gradients at and beside Ir. In our tests it moved some heavy elements' by next to nothing, and Bi's in Bi₂Se₃ by over half."], "caution": "Some of these results are doubtful; see the notes after them.", "structure": {"cell": {"a": 7.26, "c": 3.271}, "sites": [["Zr", "3f", 0.3911, 0, 0], ["Ni", "1a", 0, 0, 0], ["Ir", "2d", "1/3", "2/3", 0.5], ["Ga", "3g", 0.7395, 0, 0.5]], "relaxed_in": "r²SCAN", "starting_structure": "a calculated one from the Open Quantum Materials Database"}, "values": {"sites": {"Zr": {"Vzz_1e21_V_per_m2": 6.45, "asymmetry": 0.36, "isotope": "91Zr", "quadrupole_coupling_size_MHz": 27.4, "highest_NQR_line_MHz": 8.04}, "Ni": {"Vzz_1e21_V_per_m2": 3.9, "asymmetry": 0.0, "isotope": "61Ni", "quadrupole_coupling_size_MHz": 15.3, "highest_NQR_line_MHz": 7.63}, "Ir": {"Vzz_1e21_V_per_m2": 43.2, "asymmetry": 0.0, "Vzz_axis": "along c", "isotope": "191Ir", "quadrupole_coupling_size_MHz": 853, "highest_NQR_line_MHz": 427}, "Ga": {"Vzz_1e21_V_per_m2": 4.08, "asymmetry": 0.72, "isotope": "69Ga", "quadrupole_coupling_size_MHz": 16.9, "highest_NQR_line_MHz": 9.14}}}, "ground_state": {"method": "r²SCAN", "program": "our DFT code", "energy_above_hull_meV_per_atom": 0, "magnetic_order": "none"}, "notes_on_the_results": {"notes": ["By Löwdin's projections in our DFT code, Ir's d orbitals hold 7.98 electrons, and dxy + dx²−y² − (dxz + dyz)/2 − dz² is +0.10, with z along the axis of Vzz. These counts move charge from anions to cations, so they compare only between sites with like neighbours, and to about 0.03 electron. A positive imbalance makes Vzz more positive, but uneven p orbitals, which aren't counted, often outweigh it.", "The gradient at Ir is less sure than the known error says.", "The gradient at Ni is less sure than the known error says. In our repeats of gradients over 0.3 × 10²¹ V/m² that passed our other checks, our DFT code's and VASP's sizes differed by over a quarter at 17 of 48 sites of Ni, against 4% of the sites of most other elements.", "At Zr, Ni and Ga, a coarser mesh of k-points may change the gradient by up to a quarter, or by 0.04 × 10²¹ V/m² where it is small."]}, "run_times": {"this_property": ["Our DFT code, r²SCAN single point with electric field gradients (9 atoms, 3,600 k-points): 87 s on 4 vCPUs (Intel Xeon).", "Our DFT code, r²SCAN single point with electric field gradients on a coarser k-mesh as a check (9 atoms, 1,539 k-points): 80 s on 4 vCPUs (Intel Xeon).", "Our DFT code, r²SCAN single point (9 atoms, 735 k-points): 36 s on 4 vCPUs (AMD EPYC).", "Together these used 14 vCPU-minutes."]}}